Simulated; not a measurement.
{"material": "amorphous Si₉₄Y₆ oxynitride with 48% N", "nominal_atomic_percent": {"N": 29.46, "O": 31.91, "Si": 36.31, "Y": 2.32}, "how_its_cells_were_made": "The learned potential PET-MAD-S 1.6 cooled 6 melts of about 98 atoms (starting temperature 3700 to 4400 K) at 82 to 96 K/ps, with its pressure corrected to DFT's, to 45% of their starting temperature, and then to 300 K in a few ps. VASP, in r²SCAN+rVV10 without spin, then relaxed each glass's atoms and volume at 0 K. Springs kept the hot anions from pairing. So fast a quench leaves more disorder than a real glass has, and the composition may really crystallise or unmix.", "cell": "Number 1 of 6. One cell's values scatter about the glass's.", "atoms_in_the_cell": {"N": 30, "O": 32, "Si": 37, "Y": 2}, "structure": {"method": "A learned potential's quench, last relaxed in r²SCAN+rVV10 by our DFT code.", "cubic_cell_side_angstrom": 10.632, "positions_angstrom": {"N": [[0.56, 6.94, 3.42], [9.53, 0.62, 0.16], [2.91, 5.25, 10.28], [3.02, 5.37, 3.63], [3.04, 2.91, 4.77], [7.37, 6.37, 9.98], [2.79, 3.22, 2.07], [7.67, 9.11, 0.68], [9.13, 2.83, 9.23], [8.68, 8.93, 6.49], [5.46, 4.26, 3.42], [5.09, 10.49, 0.46], [3.15, 0.83, 3.49], [4.96, 4.95, 1.17], [9.61, 4.49, 3.88], [1.7, 7.45, 9.99], [1.28, 5.27, 5.59], [0.29, 4.27, 8.0], [0.53, 2.11, 3.72], [1.04, 9.74, 3.54], [1.7, 0.89, 1.18], [4.21, 2.53, 10.48], [4.34, 4.72, 6.02], [9.49, 8.46, 9.74], [0.07, 7.02, 7.79], [1.32, 2.58, 10.13], [1.21, 9.64, 8.68], [5.19, 4.67, 8.85], [2.73, 5.98, 7.71], [6.86, 8.81, 8.7]], "O": [[7.11, 4.71, 5.34], [6.82, 8.6, 4.58], [2.89, 3.38, 7.96], [0.51, 8.43, 5.73], [9.48, 6.44, 5.53], [4.22, 0.9, 6.16], [6.85, 1.53, 9.85], [2.81, 8.03, 4.45], [8.21, 2.55, 3.76], [1.07, 1.61, 7.6], [5.74, 1.64, 4.32], [10.02, 2.85, 1.44], [7.0, 0.43, 2.35], [2.92, 9.27, 1.71], [2.54, 6.86, 1.74], [9.16, 8.67, 3.75], [8.68, 0.28, 8.36], [2.04, 10.3, 6.08], [7.61, 4.16, 1.48], [4.31, 7.67, 9.26], [5.33, 6.69, 4.53], [5.6, 8.67, 2.39], [10.4, 8.94, 1.48], [8.02, 4.85, 8.01], [8.98, 3.19, 6.3], [4.56, 0.55, 8.67], [6.97, 6.45, 2.61], [4.65, 9.05, 7.13], [6.61, 0.1, 6.91], [0.26, 5.54, 0.77], [6.04, 6.64, 7.48], [8.08, 0.27, 4.72]], "Si": [[0.41, 8.15, 9.06], [1.07, 5.66, 7.28], [8.21, 9.3, 4.87], [10.59, 8.53, 3.02], [1.71, 9.14, 4.97], [8.4, 3.85, 4.93], [2.83, 4.56, 5.11], [8.47, 1.35, 9.57], [6.29, 9.84, 1.45], [5.03, 0.02, 7.2], [3.0, 6.61, 9.23], [6.17, 7.6, 3.48], [0.22, 1.66, 0.52], [10.59, 5.75, 4.51], [9.97, 2.98, 3.09], [4.13, 1.56, 4.69], [1.7, 6.14, 0.56], [5.57, 5.11, 4.89], [1.35, 0.06, 7.47], [6.4, 4.96, 2.11], [9.9, 7.72, 6.46], [2.3, 6.87, 3.34], [7.75, 9.82, 7.65], [2.66, 2.31, 0.62], [7.78, 7.99, 9.95], [2.13, 2.3, 3.45], [5.27, 1.17, 10.09], [9.24, 3.73, 7.83], [6.69, 5.6, 8.62], [3.97, 4.42, 2.53], [7.17, 1.19, 3.75], [9.31, 9.56, 0.44], [4.39, 4.31, 10.36], [2.22, 10.45, 2.5], [3.91, 4.64, 7.63], [5.47, 8.03, 8.09], [1.38, 3.0, 8.48]], "Y": [[9.06, 4.71, 0.07], [3.12, 9.53, 10.35]]}}, "density": {"method": "The volume that VASP's r²SCAN+rVV10 gave after the learned potential's quench.", "known_error": "It was 4% from the measured density (root mean square) in 45 oxide glasses and dense films.", "g_per_cm3": 2.97}, "thermal_conductivity": {"method": "Calculated by the harmonic theory of Allen and Feldman, in r²SCAN+rVV10 without spin, by our plane-wave PAW DFT code. That relaxed the cell's atoms again at its volume, to 0.003 eV/Å, and found its force constants by perturbation theory, at 500 eV and Γ. They were interpolated to 4×4×4 wavevectors, with the long-ranged forces of the Born charges. A mode's diffusivity sums its couplings to the others by the heat flux, and we gave that sum's delta function a Gaussian's standard deviation of 1.6 meV, which is four spacings of the lower half of the modes. The modes have Bose–Einstein statistics, and the structure is frozen at every temperature. Anharmonicity, the long free paths of sound waves, any electrons' heat and a film's interfaces are left out.", "known_error": "It usually reads low, and it failed its check on films. For about 55 bulk oxide glasses at room temperature, it gave a median 0.8 of the measured value, and 0.65 to 1.1 for eight in ten. About a quarter of those were measured as diffusivities, which we multiplied by our own heat capacities. For 19 oxide and nitride films the median was 0.8 too, but that range was 0.5 to 1.6, and it predicted the changes between one laboratory's films no better than assuming none. In–Zn and In–Ga–Zn oxides read 0.45 to 0.75, and no oxide of Hf or Zr could be checked. Other temperatures are nearly unchecked, and the cold values can be much lower still, as Si₃N₄'s was at 100 K.", "cautions": ["Some of these results are doubtful; see the notes after them."], "at_300_k_w_per_m_k": 1.12, "along_x_y_and_z_at_300_k_w_per_m_k": [1.11, 1.14, 1.11], "by_temperature_w_per_m_k": {"100 K": 0.434, "150 K": 0.677, "200 K": 0.866, "250 K": 1.01, "300 K": 1.12, "400 K": 1.27, "500 K": 1.36, "600 K": 1.42}, "notes_on_the_results": {"cautions": ["In this cell, halving or doubling the Gaussian changes the value at 100 K by 12%."]}}, "dielectric_response": {"method": "Perturbation theory in r²SCAN+rVV10 by our DFT code, on a shifted 2×2×2 mesh, with the ions' part from the harmonic modes at Γ. One soft mode can dominate that part in a cell.", "known_error": "These weren't themselves checked against measurements. In 356 oxide cells both constants were a median 2% above those of a method in VASP, whose static constant erred by about 25% against measured oxides. That one was 1.6 to 1.8 times too high for five of nine films with much La or Zr, and only 0.4 to 0.6 of the four highest measured constants, those of Nb₂O₅, SrTa₂O₆, LaLuO₃ and a bismuth borate.", "electronic_dielectric_constant": 3.25, "static_dielectric_constant": 6.8, "mean_born_charges_e": {"N": -2.26, "O": -1.89, "Si": 3.27, "Y": 3.57}}, "run_times": ["r²SCAN+rVV10 relaxation, perturbation theory with a field and Allen–Feldman sums in our DFT code (101 atoms): 407 s on 16 vCPUs (AMD EPYC)."]}